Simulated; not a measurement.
{"formula": "TlInCr2O8·2H2O", "space_group": "C2/m", "property": "band gap", "method": {"name": "HSE06, without phonons or spin–orbit coupling, but for the values that name the coupling", "program": "dft", "known_error": "We have no test on chromates, and in our tests on 35 oxides of other early transition metals with wide gaps, HSE06 lay 1.0 eV above the measured edge of absorption on average."}, "notes": ["The chromate ion also absorbs light below this gap, by an excitation within the ion, so the gap is no edge of absorption.", "The change that spin–orbit coupling makes to the gap is from HSE06 made self-consistent with it.", "Coordinates of k are in the reciprocal axes of the conventional cell."], "structure": {"cell": {"a": 10.972, "b": 5.731, "c": 7.707, "beta": 114.21}, "sites": [["Tl", "2a", 0, 0, 0], ["In", "2c", 0, 0, 0.5], ["Cr", "4i", 0.3933, 0, 0.2094], ["O", "4i", 0.215, 0, 0.5886], ["O", "4i", 0.2699, 0, 0.2704], ["O", "4i", 0.3416, 0, 0.9812], ["O", "8j", 0.0129, 0.2606, 0.7039], ["H", "4i", 0.2582, 0, 0.5001], ["H", "4i", 0.2788, 0, 0.7215]], "relaxed_in": "r²SCAN", "starting_structure": "a calculated one from the Open Quantum Materials Database"}, "values": {"band_gap_eV": 3.28, "gap_type": "indirect", "valence_top_at": "zone-boundary point k = (0, 0, 0.5)", "conduction_bottom_at": "Γ", "least_direct_gap_eV": 3.34, "least_direct_gap_at": "zone-boundary point k = (0, 0, 0.5)", "band_gap_with_spin_orbit_eV": 3.25, "least_direct_gap_with_spin_orbit_eV": 3.31}, "ground_state": {"method": "r²SCAN", "program": "dft", "energy_above_hull_meV_per_atom": 0, "band_gap_eV": 2.48, "band_gap_with_spin_orbit_eV": 2.45, "magnetic_order": "none"}, "run_times": {"this_property": ["HSE06 single point with band energies (18 atoms, 48 k-points, bands at 6 k-points): 33 s on 16 vCPUs (AMD EPYC).", "HSE06 single point (18 atoms, 18 k-points): 12 s on 16 vCPUs (Intel Xeon).", "HSE06+SOC single point (18 atoms, 18 k-points): 75 s on 16 vCPUs (Intel Xeon).", "Together these used 32 vCPU-minutes."]}}